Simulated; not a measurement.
{"formula": "FeAsSe", "space_group": "Pmn2_1", "property": "orbital make-up of the electronic states", "method": {"name": "r²SCAN, with Löwdin's projections of the states", "program": "our DFT code", "known_error": "In our tests on 61 crystals, our DFT code and VASP agreed within 0.05 eV on a centre and 1 point on a share nine times in ten, but another choice of orbitals often changes a share by 10 to 60% of itself, and typically moves a centre by 0.1 eV, or by 0.3 for an early metal's d and 0.7 for a metal's p."}, "notes": ["Our DFT code projects the states on free atoms' orbitals, made orthogonal by Löwdin's method, and our own script averages over energy, so counts and shares are approximate.", "A shell's centre is the mean energy of the middle 80% of its filled states, over all its element's atoms, and its marks are the means around their 10% and 90% points. Its count includes its share of the bonds, so a formally empty shell has one too.", "Energies are from the Fermi level, and states are counted down to −12 eV, or −17 for As 4s, As 4p and Se 4p. A shell may have gaps between its marks, so its centre is a mean and needn't be a level. Weight in a distant band can pull a mark far out, and the centre too.", "Densities of states are of both spins, and are converged to about 5%, except beside narrow peaks and in dips. Those at the Fermi level are averaged over about 0.1 eV, so beside a steep edge they take in its tail.", "The rest of the states lies in shells that aren't named, such as most elements' outer s, or in no orbital, as between the atoms. Most metals' empty p shells aren't projected on, so their neighbours' counts and shares take in part of that weight.", "These states are calculated without spin–orbit coupling, which would split Se 4p.", "The remaining notes are on the crystal's structure and ground state.", "r²SCAN can give a metal moments that are too large, or that the real one lacks, and can choose the wrong order."], "values": {"filled_shells": {"Fe 3d": {"electrons_per_atom": 6.9, "centre_eV": -2.27, "lower_mark_eV": -4.6, "upper_mark_eV": -0.9}, "As 4s": {"electrons_per_atom": 1.7, "centre_eV": -11.38, "lower_mark_eV": -13.8, "upper_mark_eV": -7.3}, "As 4p": {"electrons_per_atom": 3.4, "centre_eV": -3.94, "lower_mark_eV": -7.9, "upper_mark_eV": -1.7}, "Se 4p": {"electrons_per_atom": 4.3, "centre_eV": -4.55, "lower_mark_eV": -7.4, "upper_mark_eV": -1.9}}, "states_at_the_fermi_level_per_eV_per_atom": 0.086, "mean_states_per_eV_per_atom_in_ranges_from_the_fermi_level": {"−1.5 to 0 eV": 0.56, "−0.3 to 0 eV": 0.078, "0 to 0.3 eV": 0.24, "0 to 1.5 eV": 0.57}, "shares_at_the_fermi_level_percent": {"Fe 3d": 45, "Se 4p": 33, "As 4p": 18, "As 4s": 1, "the rest": 4}, "states_at_the_fermi_level_per_eV_per_atom_of_its_element": {"Fe 3d": 0.12, "As 4s": 0.001, "As 4p": 0.046, "Se 4p": 0.084}}, "structure": {"cell": {"a": 3.348, "b": 5.88, "c": 4.956}, "sites": [["Fe", "2a", 0, 0.2501, 0], ["As", "2a", 0, 0.6103, 0.2014], ["Se", "2a", 0, 0.8791, 0.8116]], "relaxed_in": "r²SCAN", "starting_structure": "a calculated one from the Open Quantum Materials Database"}, "ground_state": {"method": "r²SCAN", "program": "our DFT code", "energy_above_hull_meV_per_atom": 50, "magnetic_order": "antiferromagnetic"}, "notes_on_the_results": {"notes": ["Within 1.5 eV of the Fermi level the density of states, per eV and atom and averaged over about 0.1 eV, is highest (1.20) at −0.95 eV. Within 1.5 eV of the Fermi level it is lowest (0.058) at −0.10 eV."]}, "run_times": {"this_property": ["Our DFT code, r²SCAN single point with density of states (6 atoms, 462 k-points, 2,860-point k-mesh for the density of states, spin-polarised): 81 s on 16 vCPUs (Intel Xeon)."]}}